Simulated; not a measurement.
{"film": "MoSi2", "face": "tetragonal MoSi₂(110)", "precursor": "Mo(CO)6", "co_reactants": ["SiHCl3", "H2"], "about": "A calculated cycle of thermal atomic layer deposition (ALD), in growth on one face of the film itself, so it says nothing of nucleation on another material. Its values are calculated, and use a measurement only where they say so. The precursor and the process may never have been tried, and volatility wasn't calculated. * marks an adsorbed species, (g) a gas and (s) a solid. Formulas show which atoms are joined, and no multiple bonds.", "caveat": "In rev-vdW-DF2's tests of this slab with Cl, CO and an adatom, a finer k-mesh than the energies' moved an energy of adsorption by up to 0.005 eV (0.2%), a wider cell (where the site was the same) by 0.007 eV (0.3%), and more held layers by 0.04 eV (2.1%), where the percentages are of those energies' mean size. The film is taken to be this form of the crystal, though it may grow in another, or be amorphous.", "series": ["Thermal ALD on tetragonal MoSi₂(110) with SiHCl3 and then H2, in which the metal's precursor changes", "Thermal ALD on tetragonal MoSi₂(110) from Mo(CO)6, in which the co-reactant changes", "Thermal ALD from Mo(CO)6 and SiHCl3 and then H2, in which the film or its face changes"], "conditions": "Mo(CO)6 at 10 Pa for 2 s, then SiHCl3 at 100 Pa for 10 s, then H2 at 100 Pa for 10 s, each followed by 5 s in vacuum.", "method": {"slab": "The slab was cut from the crystal at rev-vdW-DF2's lattice (a = 3.215, c = 7.867 Å), and is 6.8 Å thick, with its lowest 50% of atoms held and Mo and Si outermost. In rev-vdW-DF2 its surface energy is 8% above that of the lowest face that was tried, (112), at chemical potentials midway between those of the film's equilibria with its two neighbouring solids.", "dft": "Plane-wave PAW DFT in our DFT code. Each adsorbed fragment and each step was calculated alone on a slab about 11 to 14 Å wide. Learned potentials proposed poses and paths, and rev-vdW-DF2 gave the structures and the adsorbates' harmonic vibrations. r²SCAN+rVV10, optB88-vdW and RPBE are single points on those. optB88-vdW is close kin to rev-vdW-DF2, so their agreement shows little. RPBE has no dispersion, and can leave a molecule unbound on those structures, which acts as a false barrier to its landing, so its kinetics means little for bulky precursors.", "network": "The steps were listed by rule: the loss of each ligand, the scissions of small fragments, chosen transfers of H and of ligands, and the ways to volatile products. A step outside that list may be faster. A metal complex or silane that any of our cycles doses is taken only in the pose in which it lands, even where a step makes it on the face. Some have a form that is lower by 0.2 to about 2 eV, so such a step can be far too slow. No step here joins C* to C2*, which can matter. ", "rates": "Harmonic transition-state theory, on the adsorbates' own modes less a saddle's lowest, with those under 50 cm⁻¹ raised to that, and ideal gases with their full entropy. There's no tunnelling, and equivalent paths count once. Diffusion and a molecule's landing in its adsorbed state are assumed to have no barrier. An atom joins or leaves a solid, with no barrier, as a bare adatom. On a flat face a lone one usually lies well above the solid, so the last ligand may leave more easily at a real step or island. A metal atom can also do so with one of the face's O, as at a kink, and in a further run with one halogen. Either can give etching, which may or may not be real. Where DFT's layers of a compound film's own elements, or of Al or Zn, gather into islands, atoms also pass straight between those and the solids, which can speed etching as well as growth, though a step's values are a lone adatom's. Other atoms first have to leave theirs.", "simulation": "Our own mean-field rate equations, with 15 sites a nm² and nothing fitted to measurements, ran from the clean face for up to 100 cycles. Residues can go on building up for thousands, so even a growth that isn't marked as still changing may later fall, or stop. By-products never return, one with a metal, Si or B but no C or H leaves no faster than its vapour pressure in that functional allows (where it isn't also a reactant, and the calculated solids and 100 Pa of O2 can make it up; RPBE's is often many powers of ten above the others', and can give false etching), and the face keeps its structure. In a cycle, residues stay on top and block the face, and a solid that their chemical potentials favour is only noted. The precursor was also run by itself, on the steps that all its cycles on this face share, and once more with its metal's carbides, nitrides, oxides and phosphides free to grow and one atomic layer of the film within reach. Any carbon of its own can also become graphite, with no barrier, in a third such run, and in no other. In those three its own O, and its N except on a nitride, are crowded as its other fragments are. No other solid has a surface of its own, so the model can miss the growth of an oxide that ends a real window. The cycles ended sooner only where they repeated exactly, or were very slow to integrate. Any others are marked as still changing if their deposit varied by over 5% plus 0.005 atoms a nm² in the last 30, unless they swing. A swing's mean can depend on the time steps. The metal and each calculated compound of the film's two elements can grow, with no barrier to nucleation or to mixing, though a bare metal atom reaches a compound only through its pure solid, and one atomic layer of the earlier film can react in each cycle, or in the whole of a reactant's run by itself. Many windows rest on that depth. Si or B that nothing takes up stays adsorbed, so its dose limits itself by assumption. Bare foreign adatoms that are under 1e-20 a site name no solid, unless the face also holds islands of them, or bare carbon chains.", "crowding": "A fragment's binding weakens as in DFT's layers of it, or of one with the same two or more atoms other than H, and steeply beyond the densest, which a small cell can make too sharp for a large ligand. Any other, and NH3, is raised by the layer's spreading pressure times its van der Waals footprint, and if it's volatile by at most its binding. Any attraction in DFT's layers is left out, unless single atoms gather into islands. A gas with a calculated vapour pressure counts as volatile above 1e-4 Pa, a sharp switch that can itself start or stop the growth. Only this cycle's own layers lend their curves, so another cycle on this face may crowd the same fragment differently. A molecule that may lie on top of the layer takes almost no room, so one that evaporates slowly can pile up past a layer. A metal complex's saddle is raised as its reactants are, and any other by the mean of its two sides. There are no hydrogen bonds between unlike species, so NH3 and H2O are hindered too much. In 5678 of our rev-vdW-DF2 calculations of a fragment or a saddle in a layer of another, made after this rule was chosen, the mean rise was 0.52 eV, and 0.80 eV by this rule, whose mean error was 0.50 eV (77% of the rises' mean size). 40% of those layers were of O, CO, Cl or F, and 75% on pure metals. A full layer can jam, since a step's products need their whole size in it, which can give a false lack of growth. Growth can be very sensitive to those sizes: making one residue 7% smaller cut one cycle's a hundredfold, and giving fragments that differ only in H their own sizes, in place of one, moved some onsets by over 200 K, in several functionals alike. The model also assumes that H crowds only H, that bare metal atoms crowd only each other, that a co-reactant's own O, N, halogen, Si, B, Al or Zn species crowd only each other (but for O beside a halide or oxide precursor), and that all the rest crowd each other. In DFT's layers those groups do crowd each other. The assumption stands in for a real layer's defects and for reactions on top of it, so the groups' amounts can add up to more than a real face holds. One further run has a single group."}, "checks_against_measurements": ["This model missed our pass mark against published processes (70% of each outcome right, and temperatures within 50 K, better than guessing their median and 75% in order). So did an earlier version, whose cases guided its changes. It ran at its own doses, on flat faces, and is fitted to no case, but wasn't built blind to any. Growth counted, self-limited or not, at any temperature that the paper tried, unless one foreign solid stayed favoured. The figures are rev-vdW-DF2's. Its new cases are too few for a pass. Of 6 processes that grew the metal, it grew it in 3, but all of those are just old cases with one more dose. In 6 that grew an oxide or a nitride, it grew no metal, but nothing else either. For 7 precursors, its temperatures of decomposition were a mean 219 K from the published ones (42% of the absolute temperature; +162 K with its sign), or 120 K (23%; +40 K) if their carbon can become graphite, against 85 K for guessing their median. Many of the published ones are only upper bounds, and one is disputed. On the old cases, which are no test of the changes, it grew the metal in 19 of the 24 that did (RPBE in 4, and rev-vdW-DF2 in 2 if every adsorbate crowds every other), and wrongly in 3 of the 11 that didn't. It was off by 78 K (16%; +58 K) in 18 lowest reported temperatures of growth, against 47 K for guessing, and by 267 K (50%; +255 K) in 8 of decomposition, or 126 K (24%; +37 K) with graphite, against 86 K. Temperatures outside 50 to 650 °C count as those ends, and without graphite 9 of the 15 precursors didn't decompose below 650 °C. Most of the processes that grew the metal burn the ligands of Ru, Rh or Ir, and none confirms the model's growth from a chloride, or of a silicide or an aluminide.", "The model also missed our pass mark on published processes for Co, Cu, Ni, Pt, W and four nitrides, with no silicide or aluminide among them. They were listed beforehand, but the model was then changed after runs on closely related cycles, and a few weren't calculated. In rev-vdW-DF2 it grew the metal in 13 of 15 that did (7 if every adsorbate crowds every other, and 4 in RPBE), though two of those were only a Cu precursor's own decomposition. The count stayed at 13 until more of nitrogen's steps were added, which made it 14, but that came after these results had been seen, so the gain is no test. It grew the metal in just 2 of 12 more that had been set aside as poorer tests. It grew a conducting nitride in 2 of 10 that did, and only from 450 °C. Of 28 that gave an oxide, another nitride or nothing, it wrongly grew the conductor in 11 (4 with that crowding), and nothing in 14. With O₂ or O₃ as the only co-reactant, all 12 processes of Co, Cu, Ni and W really gave oxides, but it gave the metal in 7. It was off by a mean 122 K (23% of the absolute temperature; +89 K with its sign) in 11 lowest reported temperatures of growth, most of all on the nitrides, against 79 K for guessing their median. In 11 temperatures of decomposition, many only bounds and none on Cu or Ni, it was off by 264 K (51%; +264 K), or 135 K (26%; +84 K) with graphite, against 66 K. Those figures count as 650 °C the 2 that didn't grow below that, and the 7 that didn't decompose (1 with graphite).", "Against the tabulated enthalpies of 26 whole reactions of 12 precursors (halides, carbonyls and RuO₄), for each molecule of precursor, the mean absolute error was 1.57 eV (47% of the mean size) in rev-vdW-DF2, 1.59 (47%) in r²SCAN+rVV10, 1.94 (57%) in optB88-vdW and 1.76 (52%) in RPBE. Every one was too far uphill in every method, so the methods' spread doesn't show this error. VASP repeated three of them in all but RPBE, and was a further 0.05 to 0.36 eV uphill (2% to 13% of the error). In rev-vdW-DF2, 93 differences between them of over 0.3 eV (5.1 on average) were 15% off, and 95% had the right sign. So rev-vdW-DF2 missed our pass mark (0.5 eV and 15%). For 3 that burn two precursors' ligands, the mean absolute error was 5.53 eV (8.9% of the mean size) in rev-vdW-DF2, 4.46 (7.1%) in r²SCAN+rVV10, 5.67 (9.1%) in optB88-vdW and 4.88 (7.8%) in RPBE. So rev-vdW-DF2 missed our pass mark (the same).", "Against 15 barriers of small molecules on Ru, Rh, Ir and NiAl, derived from measurements (three are those of functionals that match molecular beams, one of them RPBE), the mean absolute error was 0.41 eV (46% of the mean size) in rev-vdW-DF2, 0.50 (55%) in r²SCAN+rVV10, 0.35 (39%) in optB88-vdW and 0.16 (18%) in RPBE. On average rev-vdW-DF2 put the 7 from the gas 0.56 eV (77%) too low, the 5 splittings on the surface 0.29 eV (31%) too low and the 3 recombinations 0.28 eV (22%) too high. In rev-vdW-DF2, 29 differences between them of over 0.2 eV (0.87 on average) were 58% off, and 86% had the right sign. So rev-vdW-DF2 missed our pass mark (0.2 eV and 25%, with differences under 50% off and 85% right in sign). RPBE met it. Trends between faces are barely tested. No measured case had a halogen, a precursor or a large ligand, or was on Mo or a silicide.", "Against 9 binding energies of H, O and small molecules on Ru, Rh and Ir, derived from measurements, the mean absolute error was 0.33 eV (29% of the mean size) in rev-vdW-DF2, 0.49 (43%) in r²SCAN+rVV10, 0.33 (29%) in optB88-vdW and 0.29 (25%) in RPBE. In rev-vdW-DF2, all of them were too strong. RPBE's error is mostly that of NH₃ and two alkanes, which it binds too weakly or not at all. In rev-vdW-DF2, 7 differences between them of over 0.2 eV (0.61 on average) were 25% off, and 100% had the right sign. So rev-vdW-DF2 missed our pass mark (0.2 eV and 25%, with differences under 50% off and 85% right in sign). Trends between faces are barely tested. No measured case had a halogen, a precursor or a large ligand, or was on Mo or a compound."], "this_network": {"fragments": 61, "steps": {"with a saddle": 81, "with no saddle on their lowest proposed path": 4, "with an estimated top": 2, "dropped, since a fragment of theirs falls apart by itself": 1}, "layers": 16}, "how_steps_are_given": "Each functional's list is the reaction energy and the barrier (electronic, in eV), and log10 of the rate constant per second at 200, 300 and 400 °C. All are for the bare face, and count from reactants that lie apart, so crowding changes them. A rate is the constant times each reactant's coverage, and a landing's is for one site at its dose's pressure. The bonds and the prefactor are rev-vdW-DF2's, and the prefactor goes with the electronic barrier at 300 °C. The lists of fastest steps rank only scissions, chosen transfers and desorption, and not additions or most other reverse steps, which may be faster.", "cycle": {"simulation": "rev-vdW-DF2's at 225 °C", "outcome": "unlimited growth, with solid C favoured", "its last cycle's balance for each Mo atom, to two figures, without traces but with side reactions, which an endless supply of gas can make huge": "Mo(CO)6(g) + 2800 SiHCl3(g) → MoSi2(s) + 1400 SiCl4(g) + 0.85 SiH2Cl2(g) + 1400 SiCl2(g) + 0.05 CO2(g) + 5.9 CO(g) + 1400 H2(g) + 0.064 CH4(g) + 2.4 HCl(g)", "route": "One closed route along that cycle's net flows, for one unit of MoSi2. Others run beside it, so its net reaction needn't be the balance. On balance this route takes up no H2.", "net": {"reaction": "Mo(CO)6(g) + 8 SiHCl3(g) → MoSi2(s) + 6 SiCl4(g) + 6 CO(g) + 4 H2(g)", "electronic energy, and free energy at 200, 300 and 400 °C with each gas at 1 bar, in eV": {"rev-vdW-DF2": [3.68, -0.6, -1.39, -2.17], "r²SCAN+rVV10": [3.77, -0.5, -1.29, -2.08], "optB88-vdW": [4.11, -0.17, -0.96, -1.74], "RPBE": [3.77, -0.5, -1.29, -2.08]}, "agreement": "The functionals agree on the sign at 300 °C, where they differ by up to 0.43 eV, or 35% of its mean size.", "by_other_methods": {"about": "Enthalpy at 298 K, partly from measurement. The gases and the solid's free atoms are in each method, in Gaussians, with rev-vdW-DF2's vibrations. The atoms condense by their elements' measured enthalpies of sublimation (CRC Handbook, 2000), and a compound forms from its elements in rev-vdW-DF2. It has no spin–orbit coupling, whose lowering of a heavy atom would put deposition further downhill. No rate or simulation uses it. Against the tabulated enthalpies of 12 reductions of gaseous halides and oxides by H₂, the mean absolute error was 0.46 eV (20% of the mean size) in ωB97M-V, 0.55 (23%) in ωB97M(2) and 0.35 (15%) in CCSD(T). So ωB97M-V missed our pass mark (0.5 eV and 15%). On the 26 reactions by which the slabs' methods were checked, the mean absolute error was 0.72 eV (21% of the mean size) in ωB97M-V, 0.85 (25%) in ωB97M(2) and 0.32 (9.4%) in CCSD(T). On the 3 that burn ligands, the mean absolute error was 1.68 eV (2.7% of the mean size) in ωB97M-V, 1.68 (2.7%) in ωB97M(2) and 0.32 (2.1%) in CCSD(T) (on the 1 that gave a value). No scored case had Rh or Ir.", "enthalpy_at_25_°C_eV": {"CCSD(T)": 0.9, "ωB97M-V": 0.73, "ωB97M(2)": 1.54}}}, "doses": [{"dose": "Mo(CO)6", "sum": "Mo(CO)6(g) + 2 Si* → MoSi2(s) + 6 CO(g)", "steps": [{"step": "Mo(CO)6(g) → Mo(CO)6*", "rev-vdW-DF2": [-1.15, 0.0, 3.7, 3.7, 3.6], "r²SCAN+rVV10": [-1.25, 0.0, 3.7, 3.7, 3.6], "optB88-vdW": [-1.17, 0.0, 3.7, 3.7, 3.6], "RPBE": [0.68, 0.68, -8.6, -7.2, -6.2]}, {"step": "Mo(CO)6* → Mo(CO)5* + CO*", "note": "Its top is the highest of several saddles.", "rev-vdW-DF2": [-2.52, 0.3, 9.4, 10.0, 10.3], "r²SCAN+rVV10": [-2.63, 0.36, 8.8, 9.4, 9.9], "optB88-vdW": [-2.34, 0.33, 9.1, 9.7, 10.1], "RPBE": [-2.19, 0.31, 9.3, 9.8, 10.2], "bonds_at_the_saddle": "Mo–C 2.08 Å", "log10_prefactor": 12.6}, {"step": "Mo(CO)5* → Mo(CO)4* + CO*", "note": "Its lowest proposed path had no saddle. Any further barrier is the height of a pose on that path over the lowest one.", "rev-vdW-DF2": [-1.29, 0.3, 10.5, 11.1, 11.6], "r²SCAN+rVV10": [-1.37, 0.27, 10.9, 11.4, 11.8], "optB88-vdW": [-1.26, 0.23, 11.3, 11.8, 12.1], "RPBE": [-1.1, 0.07, 13.0, 13.1, 13.1], "log10_prefactor": 13.8}, {"step": "Mo(CO)4* → Mo(CO)3* + CO*", "rev-vdW-DF2": [-0.03, 0.22, 11.4, 11.8, 12.1], "r²SCAN+rVV10": [0.01, 0.23, 11.2, 11.7, 12.0], "optB88-vdW": [-0.07, 0.21, 11.5, 11.9, 12.2], "RPBE": [-0.52, 0.0, 13.0, 13.1, 13.1], "bonds_at_the_saddle": "Mo–O 3.09 Å", "log10_prefactor": 13.7}, {"step": "Mo(CO)3* → Mo(CO)2* + CO*", "note": "Its lowest proposed path only rose, with no saddle, so the barrier is a lower bound for that path.", "rev-vdW-DF2": [-0.6, 0.59, 7.7, 8.8, 9.6], "r²SCAN+rVV10": [-0.53, 0.68, 6.8, 8.1, 9.0], "optB88-vdW": [-0.56, 0.56, 8.0, 9.1, 9.8], "RPBE": [-0.49, 0.45, 9.2, 10.0, 10.6], "log10_prefactor": 14.0}, {"step": "Mo(CO)2* → Mo(CO)* + CO*", "rev-vdW-DF2": [0.47, 0.74, 5.1, 6.5, 7.5], "r²SCAN+rVV10": [0.55, 0.77, 4.8, 6.2, 7.3], "optB88-vdW": [0.37, 0.63, 6.3, 7.5, 8.3], "RPBE": [0.43, 0.58, 6.8, 7.9, 8.7], "bonds_at_the_saddle": "Mo–O 2.85 Å", "log10_prefactor": 13.0}, {"step": "Mo(CO)* → Mo* + CO*", "rev-vdW-DF2": [-0.06, 0.05, 12.1, 12.2, 12.3], "r²SCAN+rVV10": [0.02, 0.05, 12.1, 12.3, 12.3], "optB88-vdW": [-0.04, 0.07, 11.9, 12.0, 12.1], "RPBE": [-0.2, 0.0, 12.9, 12.9, 12.8], "bonds_at_the_saddle": "Mo–O 2.88 Å", "log10_prefactor": 12.7}, {"step": "CO* → CO(g)", "times": "6", "rev-vdW-DF2": [2.03, 2.03, -5.3, -1.7, 0.8], "r²SCAN+rVV10": [2.08, 2.08, -5.9, -2.2, 0.4], "optB88-vdW": [1.99, 1.99, -4.8, -1.3, 1.1], "RPBE": [1.62, 1.62, -1.0, 1.9, 3.8], "log10_prefactor": 16.2}, {"step": "Mo* → Mo(s)", "reaction_energy_eV": {"rev-vdW-DF2": -1.89, "r²SCAN+rVV10": -2.04, "optB88-vdW": -1.8, "RPBE": -1.8}}, {"step": "1/2 Mo(s) + Si* → 1/2 MoSi2(s)", "times": "2", "reaction_energy_eV": {"rev-vdW-DF2": -0.36, "r²SCAN+rVV10": -0.43, "optB88-vdW": -0.25, "RPBE": -0.44}}]}, {"dose": "SiHCl3", "sum": "8 SiHCl3(g) → 6 SiCl4(g) + 4 H2(g) + 2 Si*", "steps": [{"step": "SiHCl3(g) → SiHCl3*", "times": "8", "rev-vdW-DF2": [-1.82, 0.0, 4.8, 4.8, 4.8], "r²SCAN+rVV10": [-1.82, 0.0, 4.8, 4.8, 4.8], "optB88-vdW": [-1.77, 0.0, 4.8, 4.8, 4.8], "RPBE": [-0.67, 0.0, 4.8, 4.8, 4.8]}, {"step": "SiHCl3* → SiCl3* + H*", "times": "8", "rev-vdW-DF2": [0.02, 0.16, 10.7, 11.0, 11.1], "r²SCAN+rVV10": [0.17, 0.23, 10.0, 10.4, 10.6], "optB88-vdW": [0.01, 0.16, 10.7, 10.9, 11.1], "RPBE": [0.16, 0.21, 10.2, 10.5, 10.8], "bonds_at_the_saddle": "Si–H 2.70 Å", "log10_prefactor": 12.3}, {"step": "SiCl3* → SiCl2* + Cl*", "times": "2", "rev-vdW-DF2": [-0.19, 0.05, 12.5, 12.6, 12.7], "r²SCAN+rVV10": [-0.36, 0.0, 13.0, 13.0, 13.0], "optB88-vdW": [-0.2, 0.01, 12.9, 12.9, 13.0], "RPBE": [-0.32, 0.0, 13.0, 13.1, 13.1], "bonds_at_the_saddle": "Si–Cl 2.83 Å", "log10_prefactor": 13.0}, {"step": "SiCl2* → SiCl* + Cl*", "times": "2", "rev-vdW-DF2": [-0.3, 0.13, 11.4, 11.7, 11.8], "r²SCAN+rVV10": [-0.27, 0.17, 11.0, 11.3, 11.5], "optB88-vdW": [-0.32, 0.12, 11.5, 11.7, 11.9], "RPBE": [-0.35, 0.15, 11.2, 11.5, 11.7], "bonds_at_the_saddle": "Cl–Si 2.73 Å", "log10_prefactor": 12.8}, {"step": "SiCl* → Cl* + Si*", "times": "2", "rev-vdW-DF2": [-0.42, 0.04, 11.9, 12.0, 12.0], "r²SCAN+rVV10": [-0.35, 0.18, 10.4, 10.7, 11.0], "optB88-vdW": [-0.45, 0.02, 12.1, 12.1, 12.2], "RPBE": [-0.19, 0.29, 9.3, 9.8, 10.2], "bonds_at_the_saddle": "Si–Cl 2.66 Å", "log10_prefactor": 12.3}, {"step": "SiCl3* + Cl* → SiCl4*", "times": "6", "rev-vdW-DF2": [0.46, 0.75, 4.3, 5.7, 6.7], "r²SCAN+rVV10": [0.47, 0.72, 4.6, 5.9, 6.9], "optB88-vdW": [0.45, 0.73, 4.5, 5.9, 6.9], "RPBE": [0.51, 0.75, 4.3, 5.7, 6.7], "bonds_at_the_saddle": "Si–Cl 4.05 Å", "log10_prefactor": 12.3}, {"step": "SiCl4* → SiCl4(g)", "times": "6", "rev-vdW-DF2": [1.82, 1.82, -3.1, 0.2, 2.4], "r²SCAN+rVV10": [1.62, 1.62, -0.9, 1.9, 3.9], "optB88-vdW": [1.85, 1.85, -3.3, -0.1, 2.2], "RPBE": [0.37, 0.37, 12.5, 13.0, 13.1], "log10_prefactor": 16.2}, {"step": "2 H* → H2*", "times": "4", "rev-vdW-DF2": [-0.14, 0.15, 11.0, 11.3, 11.5], "r²SCAN+rVV10": [-0.21, 0.1, 11.5, 11.7, 11.8], "optB88-vdW": [-0.1, 0.22, 10.3, 10.7, 11.0], "RPBE": [-0.2, 0.11, 11.4, 11.6, 11.8], "bonds_at_the_saddle": "H–H 1.38 Å", "log10_prefactor": 12.6}, {"step": "H2* → H2(g)", "times": "4", "rev-vdW-DF2": [0.61, 0.61, 8.6, 9.6, 10.3], "r²SCAN+rVV10": [0.69, 0.69, 7.7, 8.9, 9.7], "optB88-vdW": [0.55, 0.55, 9.3, 10.1, 10.7], "RPBE": [0.38, 0.38, 11.1, 11.6, 12.0], "log10_prefactor": 15.0}]}]}, "competing_reactions": {"fastest_steps_of_each_reactant_and_ligand": {"Mo(CO)6*": [{"step": "Mo(CO)6* → Mo(CO)5* + CO*", "values": "as above"}, {"step": "Mo(CO)6* → Mo(CO)6(g)", "rev-vdW-DF2": [1.15, 1.15, 5.8, 7.8, 9.2], "r²SCAN+rVV10": [1.25, 1.25, 4.7, 6.9, 8.5], "optB88-vdW": [1.17, 1.17, 5.6, 7.7, 9.1], "RPBE": [-0.68, 0.0, 13.0, 13.1, 13.1], "log10_prefactor": 17.9}], "SiHCl3*": [{"step": "SiHCl3* → SiHCl2* + Cl*", "rev-vdW-DF2": [-0.27, 0.19, 10.8, 11.1, 11.4], "r²SCAN+rVV10": [-0.12, 0.21, 10.5, 10.9, 11.2], "optB88-vdW": [-0.31, 0.18, 10.9, 11.3, 11.5], "RPBE": [-0.05, 0.2, 10.7, 11.1, 11.3], "bonds_at_the_saddle": "Cl–Si 3.35 Å", "log10_prefactor": 12.8}, {"step": "SiHCl3* → SiCl3* + H*", "values": "as above"}, {"step": "SiHCl3* → SiHCl3(g)", "rev-vdW-DF2": [1.82, 1.82, -2.5, 0.8, 3.0], "r²SCAN+rVV10": [1.82, 1.82, -2.5, 0.8, 3.1], "optB88-vdW": [1.77, 1.77, -1.9, 1.2, 3.4], "RPBE": [0.67, 0.67, 9.8, 10.9, 11.7], "log10_prefactor": 16.8}], "H2*": [{"step": "H2* → 2 H*", "rev-vdW-DF2": [0.14, 0.29, 10.7, 11.1, 11.4], "r²SCAN+rVV10": [0.21, 0.31, 10.4, 10.9, 11.2], "optB88-vdW": [0.1, 0.32, 10.4, 10.8, 11.2], "RPBE": [0.2, 0.31, 10.5, 10.9, 11.2], "bonds_at_the_saddle": "H–H 1.38 Å", "log10_prefactor": 13.6}, {"step": "H2* → H2(g)", "values": "as above"}], "CO*": [{"step": "CO* → CO(g)", "values": "as above"}, {"step": "CO* → C* + O*", "rev-vdW-DF2": [-0.33, 1.7, -5.9, -2.9, -0.7], "r²SCAN+rVV10": [-0.55, 1.69, -5.9, -2.8, -0.7], "optB88-vdW": [-0.36, 1.68, -5.7, -2.7, -0.6], "RPBE": [0.07, 2.04, -9.6, -5.9, -3.3], "bonds_at_the_saddle": "C–O 1.87 Å", "log10_prefactor": 12.0}]}, "the_precursor_alone": {"about": "One dose and purge of the precursor on the clean face at 400 °C, in rev-vdW-DF2's simulation.", "gases_given_off_less_taken_up_per_nm2": {"CO(g)": 820, "Mo(CO)6(g)": -140, "CO2(g)": 0.022}, "left_on_each_nm2": {"C*": 0.12, "O*": 0.1}, "one_of_its_routes": "Mo(CO)6(g) → Mo(s) + 6 CO(g)", "steps": [{"step": "Mo(CO)6(g) → Mo(CO)6*", "values": "as above"}, {"step": "Mo(CO)6* → Mo(CO)5* + CO*", "values": "as above"}, {"step": "Mo(CO)5* → Mo(CO)4* + CO*", "values": "as above"}, {"step": "Mo(CO)4* → Mo(CO)3* + CO*", "values": "as above"}, {"step": "Mo(CO)3* → Mo(CO)2* + CO*", "values": "as above"}, {"step": "Mo(CO)2* → Mo(CO)* + CO*", "values": "as above"}, {"step": "Mo(CO)* → Mo* + CO*", "values": "as above"}, {"step": "CO* → CO(g)", "times": "6", "values": "as above"}, {"step": "Mo* → Mo(s)", "values": "as above"}]}, "by_thermodynamics": {"about": "Each reactant's most favourable overall reaction by itself or with the film, whatever its rate, among the calculated solids and this network's gases, by rev-vdW-DF2's free energy at 300 °C.", "Mo(CO)6": {"reaction": "8/3 MoSi2(s) + Mo(CO)6(g) → 3 SiO2(s) + 11/3 MoC(s) + 7/3 SiC(s)", "electronic energy, and free energy at 200, 300 and 400 °C with each gas at 1 bar, in eV": {"rev-vdW-DF2": [-16.04, -13.98, -13.54, -13.11], "r²SCAN+rVV10": [-17.69, -15.62, -15.19, -14.76], "optB88-vdW": [-17.06, -15.0, -14.56, -14.13], "RPBE": [-11.24, -9.18, -8.74, -8.31]}, "agreement": "The functionals agree on the sign at 300 °C, where they differ by up to 6.45 eV, or 50% of its mean size."}, "SiHCl3": {"reaction": "SiHCl3(g) → 1/4 Si(s) + 3/4 SiCl4(g) + 1/2 H2(g)", "electronic energy, and free energy at 200, 300 and 400 °C with each gas at 1 bar, in eV": {"rev-vdW-DF2": [-0.01, -0.08, -0.09, -0.1], "r²SCAN+rVV10": [0.0, -0.07, -0.08, -0.09], "optB88-vdW": [0.0, -0.06, -0.07, -0.09], "RPBE": [0.08, 0.01, 0.0, -0.01]}, "agreement": "The functionals disagree on the sign at 300 °C, where they differ by up to 0.09 eV."}, "H2": "none"}, "decomposition_in_the_gas": {"method": "Single points in Gaussian bases in our DFT code, on PBE0-D3(BJ) structures, for the single steps that a search with the learned potential OrbMol-v2 found likeliest. Saddles have transition-state theory's rates, and bonds that break without one a ceiling, from rejoining at every collision. The rates are for 10 Pa of the vapour in 100 Pa of N2, and are forward ones alone, so less is lost where the products rejoin. Surfaces, chains and routes of several steps aren't counted, and can be far faster. Against 5 measured rates of silanes' and aluminium alkyls' eliminations at high pressure, the rates were off by a mean factor of 18.1 in ωB97M-V, 19.8 in PBE0-D3(BJ) and 86.0 in r²SCAN-D4. As free-energy barriers, in ωB97M-V, 8 differences between them of over 0.2 eV (0.68 on average) were 29% off, and 100% had the right sign. So ωB97M-V missed our pass mark (tenfold, with differences under 50% off and 85% right in sign). No transition metal's rate was checked, nor the slowing at low pressure. These rates aren't in the simulation.", "Mo(CO)6": {"fastest_at_400_°C": "Mo(CO)6 → Mo(CO)5 + CO", "log10 of a ceiling on the calculated channels' forward rate per second at 200, 300 and 400 °C": {"ωB97M-V": [1.6, 4.4, 5.6], "PBE0-D3(BJ)": [0.0, 3.2, 5.1], "r²SCAN-D4": [0.0, 3.2, 5.1], "ωB97M(2)": [0.3, 3.5, 5.2], "CCSD(T)": [1.2, 4.1, 5.5]}}, "SiHCl3": {"fastest_at_400_°C": "SiHCl3 → SiCl2 + HCl", "log10 of the calculated channels' forward rate per second at 200, 300 and 400 °C": {"ωB97M-V": [-18.0, -12.5, -8.6], "PBE0-D3(BJ)": [-16.2, -11.0, -7.4], "r²SCAN-D4": [-15.6, -10.5, -7.0], "ωB97M(2)": [-18.8, -13.1, -9.2], "CCSD(T)": [-18.4, -12.8, -8.9]}}, "H2": {"fastest_at_400_°C": "H2 → 2 H", "log10 of a ceiling on the calculated channels' forward rate per second at 200, 300 and 400 °C": {"ωB97M-V": [-39.8, -31.6, -25.8], "PBE0-D3(BJ)": [-38.0, -30.1, -24.5], "r²SCAN-D4": [-39.4, -31.3, -25.6], "ωB97M(2)": [-39.8, -31.6, -25.8], "CCSD(T)": [-40.2, -31.9, -26.1]}}}}, "simulated_growth": {"about": "Simulated every 25 °C. Growth is the metal's atoms a nm² in the last cycle, and counts from 0.15. It's unlimited, as in chemical vapour deposition, if it's over 30 or if a dose of the precursor by itself still deposits over a quarter as much after 200 to 1,900 s of it, on the shared steps, which lack any traps or routes that this cycle's add. That deposit may then still be changing, by tenfold or more. What one reactant deposits otherwise is named at about that share, and etching is a net loss of the metal. Such rates assume an endless supply of gas. Self-limited growth needn't be saturated, since the cycle may clear the residues that stop a reactant by itself. A window is where growth is self-limited, the metal's share of the deposit is within 9 at.% of the film's, the precursor doesn't go on depositing with its residues, and no foreign solid is named. One is named only if it's favoured at the end of every dose (in unlimited growth, of the precursor's), among the elements and the incomplete set of compounds, nearly all binary, that were calculated. The face also has to hold over one atom a nm² of each of its foreign elements, even if only in whole ligands, so a solid may be favoured within a window too. Of several, the one that gains most for each of its atoms is named, though another may be more stable. All four functionals put every checked deposition from a halide, a carbonyl or RuO4 too far uphill, by about half of its enthalpy's mean size, so a lack of growth, or etching, may be false even where they agree.", "doubt": "Any metal from the precursor by itself grows at this compound face's rates, though it would soon cover the face, so such growth may be false. The precursor's carbon has no sink in the model's main runs, so any that stays shuts the face, and limits the growth by assumption. A lack of deposition by the precursor alone, or a window's upper end, is therefore no sign that it's stable. In the other limit, if its carbon can also become graphite with no barrier, which may be too easy, the precursor alone first goes on depositing at 225 °C in rev-vdW-DF2. Only bare C atoms and chains become graphite, so any other fragments can jam the face, and delay that by over 100 K. In rev-vdW-DF2 at 375 to 400 °C a dose converts or removes nearly all of the main solid in the one layer within reach, so with a deeper reach it might go on.", "rev-vdW-DF2": {"outcomes": {"50 to 200 °C": "no growth of MoSi2, with solid SiO2 favoured", "225 to 300 °C": "unlimited growth, with solid C favoured", "325 to 350 °C": "unlimited growth, with solid C favoured; the precursor by itself deposits more if its residues can form Mo2C", "375 to 575 °C": "unlimited growth, with solid C favoured; a dose converts or removes nearly all of the main solid within reach, so the amounts may depend on that assumed depth; the precursor by itself deposits more if its residues can form Mo2C", "600 to 650 °C": "unlimited growth, with solid MoC favoured; a dose converts or removes nearly all of the main solid within reach, so the amounts may depend on that assumed depth; the precursor by itself deposits more if its residues can form Mo2C"}, "°C": [100, 150, 200, 250, 300, 350, 400], "Mo in a cycle": [0, 0.0076, 0.12, 0.6, 2.2, 17, 71], "Si in a cycle": [0, 0.015, 0.23, 1.2, 4.3, 34, 140], "Mo from the precursor alone, with no sink for its carbon": [0, 0.0069, 0.07, 0.64, 4.3, 15, 13], "the same if its residues can form solids": [0, 0.0069, 0.07, 0.64, 4.9, 29, 140], "Mo from the precursor alone, if its residues can form solids, and its carbon graphite, with no barrier": [0, 0.0069, 0.07, 0.64, 4.9, 29, 140], "still_changing_in_the_last_cycle": "50 °C", "C left in broken ligands by its first dose": [0, 0, 0, 0, 0.014, 0.12, 0.12], "at_200_°C_where_the_cycles_give_no_growth": {"left_on_each_nm2": {"Si*": 12, "CO*": 5.0, "O*": 0.58, "SiCl*": 0.14}, "most_limiting_step": "CO* → CO(g), in the dose and purge of Mo(CO)6. Its barrier on the bare face is 2.03 eV. Made ten times faster both ways, it raises the growth a few cycles later from 0.12 to 0.32, the most of 22 tried that pile up no residue. Over the last 20 of 200 more cycles the mean growth is 0.38 with that haste, and 0.12 without."}}, "r²SCAN+rVV10": {"outcomes": {"50 to 200 °C": "no growth of MoSi2, with solid SiO2 favoured", "225 °C": "unlimited growth, with solid SiO2 favoured", "250 to 300 °C": "unlimited growth, with solid C favoured", "325 to 375 °C": "unlimited growth, with solid C favoured; the precursor by itself deposits more if its residues can form Mo2C", "400 to 575 °C": "unlimited growth, with solid C favoured; a dose converts or removes nearly all of the main solid within reach, so the amounts may depend on that assumed depth; the precursor by itself deposits more if its residues can form Mo2C", "600 to 650 °C": "unlimited growth, with solid MoC favoured; a dose converts or removes nearly all of the main solid within reach, so the amounts may depend on that assumed depth; the precursor by itself deposits more if its residues can form Mo2C"}, "°C": [100, 150, 200, 250, 300, 350, 400], "Mo in a cycle": [0, 0, 0.048, 0.36, 1.5, 9.1, 37], "Si in a cycle": [0, 0.0077, 0.096, 0.72, 3.1, 18, 74], "Mo from the precursor alone, with no sink for its carbon": [0, 0, 0.034, 0.33, 2.5, 8.2, 7.0], "the same if its residues can form solids": [0, 0, 0.034, 0.33, 2.7, 17, 81], "Mo from the precursor alone, if its residues can form solids, and its carbon graphite, with no barrier": [0, 0, 0.034, 0.33, 2.7, 17, 81], "still_changing_in_the_last_cycle": "75 and 350 to 375 °C", "C left in broken ligands by its first dose": [0, 0, 0, 0, 0.014, 0.18, 0.25], "at_200_°C_where_the_cycles_give_no_growth": {"left_on_each_nm2": {"Si*": 13, "CO*": 5.1, "O*": 0.48, "SiCl*": 0.39}, "most_limiting_step": "CO* → CO(g), in the dose and purge of Mo(CO)6. Its barrier on the bare face is 2.08 eV. Made ten times faster both ways, it raises the growth a few cycles later from 0.048 to 0.15, the most of 22 tried that pile up no residue. Over the last 20 of 200 more cycles the mean growth is 0.16 with that haste, and 0.049 without."}}, "optB88-vdW": {"outcomes": {"50 to 200 °C": "no growth of MoSi2, with solid SiO2 favoured", "225 to 275 °C": "unlimited growth, with solid C favoured", "300 to 350 °C": "unlimited growth, with solid C favoured; the precursor by itself deposits more if its residues can form Mo2C", "375 to 600 °C": "unlimited growth, with solid C favoured; a dose converts or removes nearly all of the main solid within reach, so the amounts may depend on that assumed depth; the precursor by itself deposits more if its residues can form Mo2C", "625 to 650 °C": "unlimited growth, with solid MoC favoured; a dose converts or removes nearly all of the main solid within reach, so the amounts may depend on that assumed depth; the precursor by itself deposits more if its residues can form Mo2C"}, "°C": [100, 150, 200, 250, 300, 350, 400], "Mo in a cycle": [0, 0.0094, 0.15, 0.83, 3.8, 26, 88], "Si in a cycle": [0, 0.019, 0.29, 1.7, 7.7, 53, 180], "Mo from the precursor alone, with no sink for its carbon": [0, 0.0085, 0.1, 0.99, 6.3, 24, 12], "the same if its residues can form solids": [0, 0.0085, 0.1, 0.99, 7.7, 44, 210], "Mo from the precursor alone, if its residues can form solids, and its carbon graphite, with no barrier": [0, 0.0085, 0.1, 0.99, 7.7, 44, 210], "still_changing_in_the_last_cycle": "325 to 375 °C", "C left in broken ligands by its first dose": [0, 0, 0, 0, 0.021, 0.094, 0.12], "at_200_°C_where_the_cycles_give_no_growth": {"left_on_each_nm2": {"Si*": 11, "CO*": 4.8, "SiCl*": 0.61, "O*": 0.32}, "most_limiting_step": "CO* → CO(g), in the dose and purge of Mo(CO)6. Its barrier on the bare face is 1.99 eV. Made ten times faster both ways, it raises the growth a few cycles later from 0.15 to 0.46, the most of 22 tried that pile up no residue. Over the last 20 of 200 more cycles the mean growth is 0.49 with that haste, and 0.16 without."}}, "RPBE": {"outcomes": {"50 to 400 °C": "no growth of MoSi2", "425 to 650 °C": "etching; a dose converts or removes nearly all of the main solid within reach, so the amounts may depend on that assumed depth"}, "°C": [100, 150, 200, 250, 300, 350, 400], "Mo in a cycle": [0, 0, 0, 0, 0, 0, -0.13], "Si in a cycle": [0, 0, 0, 0, 0, 0, -0.26], "Mo from the precursor alone, with no sink for its carbon": [0, 0, 0, 0, 0, 0, 0], "Mo from the precursor alone, if its residues can form solids, and its carbon graphite, with no barrier": [0, 0, 0, 0, 0, 0, 0], "C left in broken ligands by its first dose": [0, 0, 0, 0, 0, 0, 0], "at_400_°C_where_the_cycles_give_no_growth": {"left_on_each_nm2": {}}}, "rev-vdW-DF2, if every adsorbate crowds every other": {"50 to 225 °C": "no growth of MoSi2", "250 to 275 °C": "unlimited growth", "300 °C": "unlimited growth, with solid SiO2 favoured", "325 to 350 °C": "unlimited growth, with solid C favoured; the precursor by itself deposits more if its residues can form Mo2C", "375 °C": "unlimited growth, with solid C favoured; a dose converts or removes nearly all of the main solid within reach, so the amounts may depend on that assumed depth; the precursor by itself deposits more if its residues can form Mo2C", "400 to 425 °C": "unlimited growth, with solid MoC favoured; a dose converts or removes nearly all of the main solid within reach, so the amounts may depend on that assumed depth; the precursor by itself deposits more if its residues can form Mo2C", "450 to 575 °C": "unlimited growth, with solid C favoured; a dose converts or removes nearly all of the main solid within reach, so the amounts may depend on that assumed depth; the precursor by itself deposits more if its residues can form Mo2C", "600 to 650 °C": "unlimited growth, with solid MoC favoured; a dose converts or removes nearly all of the main solid within reach, so the amounts may depend on that assumed depth; the precursor by itself deposits more if its residues can form Mo2C"}, "rev-vdW-DF2, if a metal atom can join or leave the film with one halogen, as at a kink": {"50 to 200 °C": "no growth of MoSi2, with solid SiO2 favoured", "225 to 300 °C": "unlimited growth, with solid C favoured", "325 to 350 °C": "unlimited growth, with solid C favoured; the precursor by itself deposits more if its residues can form Mo2C", "375 to 575 °C": "unlimited growth, with solid C favoured; a dose converts or removes nearly all of the main solid within reach, so the amounts may depend on that assumed depth; the precursor by itself deposits more if its residues can form Mo2C", "600 to 650 °C": "unlimited growth, with solid MoC favoured; a dose converts or removes nearly all of the main solid within reach, so the amounts may depend on that assumed depth; the precursor by itself deposits more if its residues can form Mo2C"}}, "one_simulated_cycle": {"about": "Cycle 100 of rev-vdW-DF2's simulation at 225 °C, on each nm². Only the largest amounts are given.", "doses": [{"dose": "Mo(CO)6", "gases_given_off_less_taken_up": {"CO(g)": 1.4, "Mo(CO)6(g)": -0.33, "H2(g)": 0.018, "CO2(g)": 0.0099}, "left_after_its_purge": {"Si*": 12, "CO*": 3.9, "O*": 0.99, "CH*": 0.45, "C*": 0.096}, "change_in_solids": {"MoSi2(s)": 0.33}}, {"dose": "SiHCl3", "gases_given_off_less_taken_up": {"SiHCl3(g)": -910, "SiCl4(g)": 450, "H2(g)": 450, "SiCl2(g)": 450, "CO(g)": 0.39, "SiH2Cl2(g)": 0.28, "CO2(g)": 0.0059}, "left_after_its_purge": {"Si*": 12, "CO*": 3.5, "O*": 0.98, "SiCl*": 0.57, "CH*": 0.49, "Cl*": 0.24}, "change_in_solids": {}}, {"dose": "H2", "gases_given_off_less_taken_up": {"HCl(g)": 0.78, "H2(g)": -0.44, "CO(g)": 0.083, "CH4(g)": 0.021}, "left_after_its_purge": {"Si*": 12, "CO*": 3.4, "O*": 1.0, "CH*": 0.49, "C*": 0.06}, "change_in_solids": {}}]}, "simulated_window_up_to_400_°C": {"rev-vdW-DF2": "none", "r²SCAN+rVV10": "none", "optB88-vdW": "none", "RPBE": "none", "agreement": "No functional has one.", "rev-vdW-DF2, if every adsorbate crowds every other": "none", "rev-vdW-DF2, if a metal atom can join or leave the film with one halogen, as at a kink": "none"}}